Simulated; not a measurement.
{"formula": "Eu2ZnCoO2S2", "space_group": "P3m1", "property": "relaxed structure and formation energy", "method": {"name": "r²SCAN", "program": "dft", "known_error": "On magnetic metals in our tests, it missed measured formation enthalpies by 0.08 eV per atom and volumes by 2% on average. Its competing phases and elements may have used any of our builds. Put on one zero, their energies agreed within 0.13 meV per atom in nine of ten, but about one magnetic run in fifty ended in another state."}, "notes": ["A learned potential took the relaxation's first steps, and DFT finished it. No distortion of lower symmetry was looked for, except any that an order of spins or orbitals brings, so the crystal may be unstable against one.", "The hull is built from a list of measured and predicted phases of these elements, in the same method. Most of those were relaxed by a learned potential and then loosely by DFT, which in a few left the potential's cell as it was.", "In our tests the cohesive energies of 22 transition metals missed by 0.4 eV per atom on average, and a compound carries its elements' errors in proportion.", "A label such as Eu1 counts that element's sites, in the structure's order.", "Our list of phases has no other structure of this formula, so none was compared.", "r²SCAN can make the volume of a compound of divalent Eu 5% too small.", "r²SCAN can give a metal moments that are too large, or that the real one lacks, and can choose the wrong order.", "r²SCAN puts the magnetic metals Cr, Fe and Co too low in energy beside many of their compounds, so this crystal's energy above the hull may be too high."], "caution": "Some of these results are doubtful; see the notes after them.", "structure": {"cell": {"a": 3.856, "c": 11.041}, "sites": [["Eu", "1a", 0, 0, 0], ["Eu", "1b", "1/3", "2/3", 0.4689], ["Zn", "1c", "2/3", "1/3", 0.7186], ["Co", "1c", "2/3", "1/3", 0.2233], ["O", "1c", "2/3", "1/3", 0.0509], ["O", "1c", "2/3", "1/3", 0.5467], ["S", "1a", 0, 0, 0.2879], ["S", "1b", "1/3", "2/3", 0.796]], "relaxed_in": "r²SCAN", "before_relaxation": {"source": "a calculated one from the Open Quantum Materials Database", "space_group": "P3m1", "cell": {"a": 3.839, "c": 11.181}, "sites": [["Eu", "1a", 0, 0, 0], ["Eu", "1b", "1/3", "2/3", 0.4936], ["Zn", "1c", "2/3", "1/3", 0.7278], ["Co", "1c", "2/3", "1/3", 0.2288], ["O", "1c", "2/3", "1/3", 0.0616], ["O", "1c", "2/3", "1/3", 0.5573], ["S", "1a", 0, 0, 0.2995], ["S", "1b", "1/3", "2/3", 0.806]]}}, "values": {"formation_energy_eV_per_atom": -2.005, "energy_above_hull_meV_per_atom": 16, "cohesive_energy_eV_per_atom": 4.77, "band_gap_eV": 0.0, "states_at_fermi_level_per_eV_per_atom": 0.41, "unenhanced_sommerfeld_coefficient_mJ_per_K2_per_mol_of_atoms": 0.97, "density_g_per_cm3": 6.13, "volume_Å3_per_atom": 17.77, "magnetic_order": "ferrimagnetic", "kind_of_order_is_decided_in_this_method": false, "net_moment_μB_per_formula_unit": 11.0, "dimensions_of_bonding": 3, "is_polar": true, "nearest_neighbours_Å": {"Co–O": 1.9, "Zn–O": 1.9, "Eu–O": 2.3, "Co–S": 2.34, "Zn–S": 2.38}, "neighbours": {"Eu1": "3 O at 2.30 Å and 4 S (3 at 3.17 and 1 at 3.18 Å)", "Eu2": "3 O at 2.39 Å and 3 S at 2.99 Å [EuO₃S₃ octahedron, angles 80 to 108°; 1 more S at 3.61 Å]", "Zn": "1 O at 1.90 Å and 3 S at 2.38 Å [ZnOS₃ tetrahedron]", "Co": "1 O at 1.90 Å and 3 S at 2.34 Å [CoOS₃ tetrahedron]", "O1": "1 Co at 1.90 Å and 3 Eu at 2.30 Å", "O2": "1 Zn at 1.90 Å and 3 Eu at 2.39 Å", "S1": "3 Co at 2.34 Å and 4 Eu (3 at 2.99 and 1 at 3.18 Å)", "S2": "3 Zn at 2.38 Å and 3 Eu at 3.17 Å"}, "shortest_distances_of_other_pairs_Å": {"Eu–Co": 3.32, "Eu–Zn": 3.54, "Eu–Eu": 3.86, "Zn–Zn": 3.86, "Co–Co": 3.86}, "lowest_mixture_of_other_formulas": [{"formula": "Eu2O2S", "space_group": "P-3m1", "share_of_atoms": 0.625, "formation_energy_eV_per_atom": -2.841, "structure_is_from": "the Materials Project"}, {"formula": "ZnS", "space_group": "F-43m", "share_of_atoms": 0.25, "formation_energy_eV_per_atom": -0.982, "structure_is_from": "the Materials Project"}, {"formula": "Co", "share_of_atoms": 0.125}], "energy_above_that_mixture_meV_per_atom": 16}, "notes_on_the_results": {"notes": ["The states at the Fermi level are averaged over about 0.1 eV. Its bands overlap so little that this average may be what gives it most of them, so they and the Sommerfeld coefficient are only rough.", "Through its 3 O and 4 S, Eu1 shares edges with 6 Eu, 3 Zn and 3 Co, and corners with 3 Eu and 3 Zn. Through its 3 O and 3 S, Eu2 shares edges with 6 Eu and 3 Co, and corners with 3 Eu (Eu–S–Eu 132°), 3 Zn and 3 Co. Through its 1 O and 3 S, Zn shares edges with 3 Eu, and corners with 6 Eu and 6 Zn (Zn–S–Zn 108°). Through its 1 O and 3 S, Co shares edges with 6 Eu, and corners with 3 Eu and 6 Co (Co–S–Co 111°).", "The formation energy is relative to distorted bcc Eu (antiferromagnetic in r²SCAN), hcp Zn, ferromagnetic fcc Co (lower in r²SCAN than its usual form), O₂ molecules and orthorhombic S₈.", "The magnetic order is undecided, since the lowest states are too close to rank with confidence.", "Any gap is under 0.05 eV, as the valence and conduction bands touch or nearly do. They are at most 0.02 eV apart. r²SCAN puts europium's filled 4f states too high, which often closes a gap, and then makes its magnetic order unreliable. In that functional the crystal's electrons nearly fill whole bands, so the real one may well be a semiconductor."]}, "run_times": {"relaxation_and_ground_state": ["The learned potential PET-OMat, first guess at the structure, which DFT may not use (8 atoms): 8 s on 4 vCPUs (AMD EPYC).", "r²SCAN single point, 10 runs (8 atoms, spin-polarised): from 14 s to 86 s (both of those: 144 k-points, light settings) on 4 vCPUs (Intel Xeon), summing to 6.2 min.", "r²SCAN single point, 15 runs (spin-polarised): from 11 s to 53 s (both of those: 16 atoms, 200 k-points, light settings) on 16 vCPUs (Intel Xeon), summing to 7.8 min.", "r²SCAN relaxation, 3 runs (spin-polarised, 6 steps): from 14 s (8 atoms, 400 k-points) to 49 s (16 atoms, 200 k-points) on 16 vCPUs, summing to 87 s.", "r²SCAN single point with band energies, 2 runs (8 atoms, 882 k-points, spin-polarised): 17 s (bands at 4 k-points) and 56 s (bands at 208 k-points) on 16 vCPUs (Intel Xeon).", "Together these used 3.2 vCPU-hours."]}}